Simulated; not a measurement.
{"formula": "SrCa3O4", "space_group": "Pm-3m", "property": "Seebeck coefficient against doping and temperature", "of": {"carriers": "holes"}, "method": {"name": "Boltzmann equation at a constant relaxation time, on HSE06's bands with spin–orbit coupling, as our own script fitted them to its levels and r²SCAN's", "program": "The DFT code and BoltzTraP2 26.3.1", "known_error": "In our only tests with gaps over 1 eV in r²SCAN, on three oxides and TiCoSb, whose gaps reach 2.2 eV, it fell short of all 14 measured coefficients, typically by a third."}, "notes": ["BoltzTraP2 interpolated the bands from 115 k-points that symmetry leaves distinct, and misses further points near the edges by about 1 meV.", "Each mass is that of one parabolic band with as many holes and the same conductivity or Seebeck coefficient.", "While one sign of carrier conducts, the coefficient depends on how the relaxation time changes with energy, and not on its length. The second set of values has scattering in proportion to the density of states, which in doped crystals missed measurements by more, nearly always falling short, and sometimes had the wrong sign.", "Doping only moves the Fermi level in the static crystal's bands, which is crude at 10²¹ per cm³. Phonon drag and polarons are left out, and whether the crystal can be so doped or so heated isn't calculated.", "The remaining notes are on the crystal's structure and ground state.", "The gap in r²SCAN is typically 20 to 30% too narrow, by our tests."], "caution": "Some of these results are doubtful; see the notes after them.", "values": {"net_doping_per_cm3": [1e+18, 1e+19, 1e+20, 1e+21], "seebeck_coefficient_microvolt_per_K": {"300 K": [652, 455, 268, 132], "600 K": [785, 587, 392, 210], "900 K": [843, 644, 447, 254]}, "seebeck_coefficient_with_scattering_by_density_of_states_microvolt_per_K": {"300 K": [558, 361, 176, 63], "600 K": [688, 490, 297, 141], "900 K": [769, 571, 375, 198]}, "conductivity_over_relaxation_time_1e18_per_ohm_m_s": {"300 K": [0.019, 0.19, 1.9, 18], "600 K": [0.018, 0.18, 1.8, 18], "900 K": [0.018, 0.18, 1.8, 18]}, "fermi_level_below_the_valence_band_top_eV": {"300 K": [-0.12, -0.06, 0.0, 0.1], "600 K": [-0.32, -0.2, -0.08, 0.06], "900 K": [-0.54, -0.36, -0.18, 0.01]}, "conductivity_mass_in_electron_masses": {"300 K": [1.5, 1.5, 1.5, 1.6], "600 K": [1.5, 1.5, 1.5, 1.6], "900 K": [1.6, 1.6, 1.6, 1.6]}, "seebeck_mass_in_electron_masses": {"300 K": [3.4, 3.4, 3.6, 5.1], "600 K": [4.8, 4.8, 4.9, 5.3], "900 K": [5.0, 5.0, 5.0, 5.0]}, "highest_power_factor_over_relaxation_time_1e10_W_per_m_K2_s": {"300 K": 31, "600 K": 80, "900 K": 110}, "doping_at_that_power_factor_per_cm3": {"300 K": 1e+21, "600 K": 1e+21, "900 K": 1e+21}, "seebeck_coefficient_at_that_power_factor_microvolt_per_K": {"300 K": 132, "600 K": 210, "900 K": 254}, "gap_of_these_bands_eV": 4.98}, "structure": {"cell": {"a": 4.901}, "sites": [["Sr", "1a", 0, 0, 0], ["Ca", "3c", 0, 0.5, 0.5], ["O", "1b", 0.5, 0.5, 0.5], ["O", "3d", 0.5, 0, 0]], "relaxed_in": "r²SCAN", "starting_structure": "a calculated one from the Materials Project"}, "ground_state": {"method": "r²SCAN", "program": "dft", "energy_above_hull_meV_per_atom": 45, "magnetic_order": "none"}, "notes_on_the_results": {"notes": ["The bands are r²SCAN's, corrected by a fit to HSE06's own levels at 51 k-points. Near the edges the fit misses a point that is left out of it by about 2 meV, on average.", "The bands have a gap of 4.98 eV, against a gap of 3.86 eV in r²SCAN with spin–orbit coupling.", "Within 0.3 eV of their top, the valence bands have maxima at Γ (one valley, shared by 2 bands) and at Γ (one valley, 0.11 eV lower).", "The highest power factor is sought among the dopings of 10¹⁷ to 10²¹ per cm³ that give the coefficient the carriers' own sign, and leave the Fermi level within 0.5 eV of the gap. At 300, 600 and 900 K it is still rising at one of those limits."]}, "run_times": {"this_property": ["r²SCAN+SOC single point with band energies, 4 runs (8 atoms, 5×5×5 k-mesh): from 8 s (bands at 8 k-points) to 15 s (bands at 28 k-points) on 4 vCPUs (AMD EPYC), summing to 42 s.", "r²SCAN+SOC single point with band energies (8 atoms, 5×5×5 k-mesh, bands at 88 k-points): 12 s on 16 vCPUs (AMD EPYC).", "Gaussian-process model of a hybrid's correction to the bands, 3 runs: 2 s each on 4 vCPUs (AMD EPYC), summing to 6 s.", "HSE06+SOC single point with band energies, 2 runs (8 atoms, 54 k-points, light settings): 32 s (bands at 19 k-points) and 39 s (bands at 24 k-points) on 16 vCPUs (AMD EPYC).", "BoltzTraP2, band interpolation and Boltzmann transport (8 atoms, 13 bands, 115 irreducible k-points): 5 s on 4 vCPUs (AMD EPYC).", "BoltzTraP2, band interpolation and search for valleys (8 atoms, 13 bands, 115 irreducible k-points): 3 s on 4 vCPUs (AMD EPYC).", "Together these used 26 vCPU-minutes."]}}